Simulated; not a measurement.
{"formula": "LiFeF5", "space_group": "C2/c", "property": "Bader charges", "method": {"name": "r²SCAN+U (U = 2.5 eV on Fe), with Bader's analysis of the density", "program": "our DFT code", "known_error": "In our tests on over 100 crystals, our DFT code's and VASP's mean charges of an element differed by 0.01 e in the median, and by about 0.3 e at most, in perchlorates, where our DFT code's match a calculation with all the electrons."}, "notes": ["Sites are numbered by element in the order of the structure's list, and are given only where an element's atoms differ by 0.05 e or more.", "A Bader charge is not an oxidation state: in a salt it's usually smaller, and in an alloy it also counts how the atoms share the space.", "Our own script averages the atoms' charges, and gives any maximum of the density on a bond between two like atoms of a non-metal or metalloid to those atoms.", "The remaining notes are on the crystal's structure and ground state.", "In our tests on five chlorides and bromides, the gap in r²SCAN with a U was up to 1.5 eV too narrow. We have tested no fluoride, whose gap may be several eV too narrow.", "r²SCAN+U can choose the wrong magnetic order, or give one to a crystal that really has none."], "values": {"mean_charges_e": {"Li": 0.93, "Fe": 2.26, "F": -0.64}, "charges_of_unlike_sites_e": {"F1": -0.74, "F2": -0.62, "F3": -0.61}, "mean_basin_volumes_Å3": {"Li": 3.2, "Fe": 6.4, "F": 14.3}}, "structure": {"cell": {"a": 8.399, "b": 5.808, "c": 7.575, "beta": 118.56}, "sites": [["Li", "4e", 0, 0.4746, 0.25], ["Fe", "4a", 0, 0, 0], ["F", "4e", 0, 0.1149, 0.25], ["F", "8f", 0.0381, 0.2891, 0.9547], ["F", "8f", 0.2354, 0.048, 0.6378]], "relaxed_in": "r²SCAN+U (U = 2.5 eV on Fe)", "starting_structure": "a calculated one from the Materials Project"}, "ground_state": {"method": "r²SCAN+U", "program": "our DFT code", "energy_above_hull_meV_per_atom": 13, "magnetic_order": "antiferromagnetic"}, "run_times": {"this_property": ["Our DFT code, r²SCAN+U single point with Bader charges (28 atoms, 120 k-points, spin-polarised): 62 s on 16 vCPUs (Intel Xeon)."]}}